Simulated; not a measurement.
{"formula": "ScZrVNi3", "space_group": "R3m", "property": "relaxed structure and formation energy", "method": {"name": "r²SCAN", "program": "dft", "known_error": "On magnetic metals in our tests, it missed measured formation enthalpies by 0.08 eV per atom and volumes by 2% on average. Its competing phases and elements may have used any of our builds. Put on one zero, their energies agreed within 0.13 meV per atom in nine of ten, but about one magnetic run in fifty ended in another state."}, "notes": ["A learned potential took the relaxation's first steps, and DFT finished it. No distortion of lower symmetry was looked for, except any that an order of spins or orbitals brings, so the crystal may be unstable against one.", "The hull is built from a list of measured and predicted phases of these elements, in the same method. Most of those were relaxed by a learned potential and then loosely by DFT, which in a few left the potential's cell as it was.", "In our tests the cohesive energies of 22 transition metals missed by 0.4 eV per atom on average, and a compound carries its elements' errors in proportion.", "The states at the Fermi level are averaged over about 0.1 eV.", "Our list of phases has no other structure of this formula, so none was compared.", "The relaxed crystal is itself among the listed phases, one from the Materials Project.", "r²SCAN can give a metal moments that are too large, or that the real one lacks, and can choose the wrong order."], "values": {"formation_energy_eV_per_atom": -0.324, "energy_above_hull_meV_per_atom": 80, "cohesive_energy_eV_per_atom": 5.05, "band_gap_eV": 0.0, "states_at_fermi_level_per_eV_per_atom": 0.81, "unenhanced_sommerfeld_coefficient_mJ_per_K2_per_mol_of_atoms": 1.91, "density_g_per_cm3": 7.0, "volume_Å3_per_atom": 14.36, "magnetic_order": "ferromagnetic", "kind_of_order_is_decided_in_this_method": true, "net_moment_μB_per_formula_unit": 1.51, "dimensions_of_bonding": 3, "is_polar": true, "nearest_neighbours_Å": {"V–Ni": 2.44, "Zr–Ni": 2.82, "Sc–Ni": 2.83}, "neighbours": {"Sc": "9 Ni (3 at 2.83 and 6 at 2.93 Å), 3 V at 2.94 Å and 4 Zr (1 at 3.02 and 3 at 3.04 Å)", "Zr": "9 Ni (3 at 2.82 and 6 at 2.94 Å), 3 V at 2.94 Å and 4 Sc (1 at 3.02 and 3 at 3.04 Å)", "V": "6 Ni (3 at 2.44 and 3 at 2.45 Å), 3 Zr at 2.94 Å and 3 Sc at 2.94 Å [icosahedron]", "Ni": "2 V at 2.44 and 2.45 Å, 4 Ni at 2.51 Å, 3 Zr (1 at 2.82 and 2 at 2.94 Å) and 3 Sc (1 at 2.83 and 2 at 2.93 Å) [icosahedron]"}, "lowest_mixture_of_other_formulas": [{"formula": "ScNi2", "space_group": "Fd-3m", "share_of_atoms": 0.333, "formation_energy_eV_per_atom": -0.488, "structure_is_from": "the Materials Project"}, {"formula": "ZrNi", "space_group": "Cmcm", "share_of_atoms": 0.333, "formation_energy_eV_per_atom": -0.456, "structure_is_from": "the Materials Project"}, {"formula": "V3Ni", "space_group": "Pm-3n", "share_of_atoms": 0.222, "formation_energy_eV_per_atom": -0.17, "structure_is_from": "the Materials Project"}, {"formula": "ScNi", "space_group": "Pm-3m", "share_of_atoms": 0.111, "formation_energy_eV_per_atom": -0.466, "structure_is_from": "the Materials Project"}], "energy_above_that_mixture_meV_per_atom": 80}, "structure": {"cell": {"a": 5.029, "c": 11.801}, "sites": [["Sc", "3a", 0, 0, 0], ["Zr", "3a", 0, 0, 0.2559], ["V", "3a", 0, 0, 0.628], ["Ni", "9b", 0.1667, 0.8333, 0.4608]], "relaxed_in": "r²SCAN", "before_relaxation": {"source": "a calculated one from the Materials Project", "space_group": "R3m", "cell": {"a": 5.08, "c": 11.769}, "sites": [["Sc", "3a", 0, 0, 0], ["Zr", "3a", 0, 0, 0.2592], ["V", "3a", 0, 0, 0.6275], ["Ni", "9b", 0.1671, 0.8329, 0.4616]]}}, "notes_on_the_results": {"notes": ["The formation energy is relative to hcp Sc (ferromagnetic in r²SCAN, unlike the real metal; the moments lower that metal by about 40 meV per Sc atom), ω-Zr (lower in r²SCAN than its usual form), bcc V and ferromagnetic fcc Ni."]}, "run_times": {"relaxation_and_ground_state": ["The learned potential PET-OMat, first guess at the structure, which DFT may not use (6 atoms): 14 s on 4 vCPUs (AMD EPYC).", "r²SCAN single point, 5 runs: from 9 s (6 atoms, 5×5×5 k-mesh, spin-polarised) to 51 s (6 atoms, 10×10×10 k-mesh, spin-polarised) on 4 vCPUs (Intel Xeon), summing to 2.5 min.", "r²SCAN single point, 6 runs (spin-polarised): from 11 s (6 atoms, 1,568 k-points) to 71 s (12 atoms, 256 k-points, light settings) on 16 vCPUs, summing to 3.8 min.", "r²SCAN relaxation, 3 runs (spin-polarised): from 29 s (6 atoms, 8×8×8 k-mesh, 5 steps) to 2.0 min (12 atoms, 480 k-points, 6 steps) on 16 vCPUs, summing to 4.2 min.", "r²SCAN single point with band energies (6 atoms, 1,568 k-points, bands at 278 k-points, spin-polarised): 16 s on 16 vCPUs (AMD EPYC).", "Together these used 2.4 vCPU-hours."]}}